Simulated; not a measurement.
{"formula": "Tl2Ho2USe6", "space_group": "C2/m", "property": "Bader charges", "method": {"name": "r²SCAN+rVV10, with Bader's analysis of the density", "program": "our DFT code", "known_error": "In our tests on ten compounds of lanthanides with 4f in the core, our DFT code's charge on the lanthanide was 0.03 to 0.08 e higher than VASP's, and no other element's differed by more."}, "notes": ["A Bader charge is not an oxidation state: in a salt it's usually smaller, and in an alloy it also counts how the atoms share the space.", "Our own script averages the atoms' charges, and gives any maximum of the density on a bond between two like atoms of a non-metal or metalloid to those atoms.", "The values leave out spin–orbit coupling.", "The remaining notes are on the crystal's structure and ground state.", "Ho is calculated as trivalent, with its 4f electrons held in the core, so their moment and levels are left out. Its PAW file is pslibrary's, regenerated with an added f projector that was set by agreement with VASP.", "A partly filled 5f shell has several states in r²SCAN, and a calculation can end in one that is up to 0.1 eV per atom above the lowest, with another gap and another ranking of the magnetic orders.", "The ground state's moments on uranium are the spins alone, without the orbital moments that spin–orbit coupling brings. The real moments on uranium, and their order, may be quite different, or they may vanish.", "r²SCAN puts the filled 5f levels of uranium too high and the empty ones too low, so the real gap may be much wider than r²SCAN's.", "With spin–orbit coupling a gap in r²SCAN+rVV10 is usually too narrow, so it needn't be nearer the real one than the gap without.", "The ground state's values with spin–orbit coupling are our DFT code's without it, plus the changes that VASP finds in r²SCAN, since our DFT code can't add it with our PAW files that hold 4f electrons in the core.", "r²SCAN+rVV10 can choose the wrong magnetic order, or give one to a crystal that really has none."], "caution": "The crystal's structure or ground state is in some doubt; see the notes after the results.", "structure": {"cell": {"a": 7.099, "b": 12.373, "c": 8.053, "beta": 107.38}, "sites": [["Tl", "4g", 0, 0.1668, 0], ["Ho", "4h", 0, 0.3325, 0.5], ["U", "2c", 0, 0, 0.5], ["Se", "4i", 0.2641, 0, 0.296], ["Se", "8j", 0.2348, 0.1666, 0.7041]], "relaxed_in": "r²SCAN+rVV10", "starting_structure": "a calculated one from the Alexandria database"}, "values": {"mean_charges_e": {"Tl": 0.6, "Ho": 1.88, "U": 1.98, "Se": -1.16}, "mean_basin_volumes_Å3": {"Tl": 32.1, "Ho": 16.0, "U": 20.7, "Se": 35.5}}, "ground_state": {"method": "r²SCAN+rVV10", "program": "our DFT code", "energy_above_hull_meV_per_atom": 19, "magnetic_order_without_4f_moments": "antiferromagnetic"}, "notes_on_the_results": {"notes": ["The basins leave out 2% of the cell, where the density is under 0.001 electrons per bohr³.", "The remaining notes are on the crystal's structure and ground state.", "In its magnetic order, a distortion strains the crystal by up to 0.3%, which is averaged out in the structure that is given.", "The ground state's band edges weren't searched for again with spin–orbit coupling, so its gap with that may be too wide."]}, "run_times": {"this_property": ["Our DFT code, r²SCAN+rVV10 single point with Bader charges (22 atoms, 72 k-points, spin-polarised): 28 min on 16 vCPUs (Intel Xeon)."]}}